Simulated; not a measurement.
{"formula": "Ba6Ca5", "space_group": "Immm", "property": "magnetic ground state among collinear orders", "method": {"name": "r²SCAN", "program": "dft", "known_error": "On metals with no moment on V to Ni or in an f shell in our tests, it told rightly whether a magnet has a net moment or is an antiferromagnet in 4 of 7, gave moments to 7 of 18 that have no magnetic order, and made weak magnets' moments several times too large. Its competing phases and elements may have used any of our builds. Put on one zero, their energies agreed within 0.13 meV per atom in nine of ten, but about one magnetic run in fifty ended in another state."}, "notes": ["The moments are spins alone, and a site's is that within a sphere whose radius is about 0.4 of its atom's shortest bond.", "A label such as Ba1 counts that element's sites, in the structure's order.", "The polarisation is averaged over about 0.1 eV."], "caution": "Some of these results are doubtful; see the notes after them.", "values": {"magnetic_order": "ferrimagnetic", "kind_of_order_is_decided_in_this_method": false, "net_moment_μB_per_formula_unit": 0.02, "magnetisation_T": 0.0, "site_moments_μB": {"Ba1": -0.06, "Ba2": 0.04, "Ca3": 0.04}, "spin_polarisation_at_fermi_level_percent": 4, "list_of_orders": [{"order": "weak moments", "energy_meV_per_magnetic_atom": 0}, {"order": "parallel spins", "energy_meV_per_magnetic_atom": 10.1}, {"order": "no moments", "energy_meV_per_magnetic_atom": 33}]}, "structure": {"cell": {"a": 6.695, "b": 11.48, "c": 16.256}, "sites": [["Ba", "4g", 0, 0.311, 0], ["Ba", "8l", 0, 0.1941, 0.3437], ["Ca", "2b", 0, 0.5, 0.5], ["Ca", "4i", 0, 0, 0.1278], ["Ca", "4j", 0.5, 0, 0.2651]], "relaxed_in": "r²SCAN", "starting_structure": "a calculated one from the Alexandria database"}, "ground_state": {"method": "r²SCAN", "program": "dft", "energy_above_hull_meV_per_atom": 61}, "notes_on_the_results": {"notes": ["By their coarse meshes of k-points, the list's energies can be several meV off.", "The magnetic order is undecided, since a rougher run with opposed spins, which are slight within the atomic spheres, ended near or below parallel spins and wasn't followed up. The values are for the lowest of the other states. Spins are parallel out to 3.93 Å, and opposed in all of the Ba1–Ba2 pairs at 4.20 Å and in none of the Ba2–Ca3 pairs at 4.22 Å. DFT often gives a metal weak moments that the real one lacks, so this one's may not be real.", "No state is clearly lower than this one, of those found from seven collinear starts. The list's distances and energies, per magnetic atom, are from rougher runs with fewer k-points, on the structure relaxed from parallel spins. With the two compared states relaxed and with the full k-points, the best other state whose large spins aren't parallel, which has no moments, lies 30 meV per magnetic atom higher. One rougher run, whose opposed spins are slight within the atomic spheres, ended 3.9 meV per magnetic atom above parallel spins, and isn't counted among the other states. So parallel spins may lead by less or not at all. The atoms that count as magnetic here are all of the Ba and 2/5 of the Ca."]}}